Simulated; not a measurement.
{"formula": "BaLaAg2Sb2", "space_group": "P-3m1", "property": "electric field gradients and quadrupole couplings", "method": {"name": "r²SCAN+rVV10", "program": "dft", "known_error": "In our tests on 74 crystals, 83 quadrupole couplings of various elements lay typically 10% from the measured ones, and within 25% four times in five, though small ones can be far off."}, "notes": ["The gradients are for atoms at rest. Vzz is the tensor's principal value of largest size. A coupling is the size of eQVzz/h, for the isotope's tabulated quadrupole moment Q (Stone, IAEA, INDC(NDS)-0833, 2021).", "Spin–orbit coupling is left out, which can move the gradients at and beside Sb. In our tests it moved some heavy elements' by next to nothing, and Bi's in Bi₂Se₃ by over half."], "caution": "Some of these results are doubtful; see the notes after them.", "values": {"sites": {"Ba": {"Vzz_1e21_V_per_m2": -2.41, "asymmetry": 0.0, "isotope": "137Ba", "quadrupole_coupling_size_MHz": 13.7, "highest_NQR_line_MHz": 6.87}, "La": {"Vzz_1e21_V_per_m2": 1.42, "asymmetry": 0.0, "isotope": "139La", "quadrupole_coupling_size_MHz": 7.08, "highest_NQR_line_MHz": 1.52}, "Ag": {"Vzz_1e21_V_per_m2": 12.0, "asymmetry": 0.0}, "Sb": {"Vzz_1e21_V_per_m2": -11.9, "asymmetry": 0.0, "Vzz_axis": "along c", "isotope": "121Sb", "quadrupole_coupling_size_MHz": 156, "highest_NQR_line_MHz": 46.7}}}, "structure": {"cell": {"a": 4.753, "c": 8.871}, "sites": [["Ba", "1a", 0, 0, 0], ["La", "1b", 0, 0, 0.5], ["Ag", "2d", "1/3", "2/3", 0.2913], ["Sb", "2d", "1/3", "2/3", 0.7384]], "relaxed_in": "r²SCAN+rVV10", "starting_structure": "a calculated one from the Alexandria database"}, "ground_state": {"method": "r²SCAN+rVV10", "program": "dft", "energy_above_hull_meV_per_atom": 85, "magnetic_order": "none"}, "notes_on_the_results": {"notes": ["By Löwdin's projections, Sb's p orbital along the axis of Vzz holds 1.41 electrons, and the two across it 1.30 each on average. These counts move charge from anions to cations, so they compare only between sites with like neighbours, and to about 0.03 electron. In our tests an imbalance of under 0.2 electron followed the gradient poorly.", "At Ba, La and Ag, a coarser mesh of k-points may change the gradient by up to a quarter, or by 0.04 × 10²¹ V/m² where it is small."]}, "run_times": {"this_property": ["r²SCAN+rVV10 single point with electric field gradients, 2 runs (6 atoms): 10 s (1,344 k-points) and 14 s (2,890 k-points) on 16 vCPUs (AMD EPYC).", "r²SCAN+rVV10 single point (6 atoms, 576 k-points): 28 s on 4 vCPUs (AMD EPYC).", "Together these used 8.3 vCPU-minutes."]}}